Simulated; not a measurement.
{"what": "The passage of one Pd atom through monolayer 1H-WSe₂ with O in place of one Se of the upper face.", "series": ["Metals through monolayer 1H-WSe₂ with O in place of one Se of the upper face (the metal changes)", "Pd through openings in monolayer 1H-WSe₂ (the opening changes)", "Pd through sheets with O in place of one chalcogen of the upper face (the sheet changes)"], "method": "Plane-wave PAW DFT in our DFT code, with a smooth cutoff about 540 eV, Gaussian smearing of 0.01 eV, a dipole correction and a search for lower electronic states at each minimum and top. Structures, and every value that names no other method, are from r²SCAN+rVV10 on Γ alone, at its own lattice constant. The values of HSE06+rVV10, rev-vdW-DF2, RPBE are single points at those structures, and not their own minima or saddles. HSE06's rVV10 has our DFT code's own fitted damping. RPBE has no dispersion. Each value under energies includes the change that r²SCAN+rVV10 gave on a Γ-centred 3×3 k-mesh. The periodic cell is neutral, with one guest, and the sheet free-standing, with no substrate, metal film or field. Energies are static, with no zero-point or thermal terms, and with collinear spin and no spin–orbit coupling.", "search": "The learned potential PET-MAD-S 1.6 proposed the structures: it dropped the atom on up to ten spots of each face (or of one, where they're alike) and put it at 16 random places in the sheet, all within 2.5 Å of the defect's middle, and relaxed 14 ways through, of which 3 had their minima relaxed in DFT. The minima and tops given here were then relaxed in r²SCAN+rVV10, with every atom free and the cell fixed, the tops by a climbing elastic band. The atom was also dropped into the widest channel in r²SCAN+rVV10 itself. The path is the lowest over all those hops, which may be joined through copies by symmetry. Hops that looked far lower than the highest weren't climbed. No path was tried on which the atom stays behind in place of one of the sheet's, so a lower route may exist.", "lab_check": "The barriers are unchecked, as we found no measured one for a metal's passage through a known opening. Against related measurements, mostly on supported sheets or bulk crystals, r²SCAN+rVV10 missed two of our marks. Taking a top under the free atom's energy plus 0.3 eV as passable, it gave 4 of 5 reported outcomes (3 of them inferred with DFT's help), but not the only one that was blocked, Au at bilayer silica. For K on graphene it gave a binding 46% (0.46 eV) stronger, and a height just over 7% lower, than those on graphite, against marks of 25% and 7%. It met our marks on 6 bond lengths in graphene's holes (1.2% off on average; 4 are EXAFS fits of N-doped carbon powders) and on adatoms' sites and magnetism (5 of 6 right, but not Co's site).", "known_errors": "The search can miss a lower path or minimum. A second one, with other random starts and twice the effort, moved 5 of 58 random cases' barriers by over 0.1 eV: one down by 0.4 eV (53%), and four up by 8 to 14%. Another learned potential led DFT to a barrier over 0.1 eV lower in 2 of 27 (by 4 to 5%), and to such a deeper minimum in 1 of 28 (by 7% of its binding). Cells about twice as large moved 10 barriers by 0.05 eV on average (1.5% of their mean, but 45% of the smallest), and their binding energies by up to 7%, though the cases that depend most on the k-mesh weren't among them. In 4 cases VASP, on the same structures, differed by up to 0.02 eV in the barrier (at most 8%) and up to 0.13 eV in the binding energy (29% of that one).", "definitions": "A minimum counts if the guest has pulled none of the sheet's atoms from its place and lies within 3.3 Å of the defect's axis, or else only where no other was found. A landing is the lowest such one that an atom dropped from that side relaxed into, which can lie within the sheet, or at which the proposed paths stopped at over 2.2 Å from the middle on that side, if the way from there has the same top. A barrier is the path's top over that landing, so it leaves out the energy to get away again afterwards. The binding energy is the free atom's and the empty sheet's, less that of the deepest minimum that counts, which needn't lie on the path. A height is over the sheet's middle plane, as that lies about the atom. The solid metal is fcc Pd.", "empty_sheet": {"cell": "W27Se53O1", "unstrained_lattice_constant_A": 3.299, "faces_are_alike": false, "widest_straight_channel_radius_to_the_nuclei_A": 1.84, "cell_moment_muB": {"r²SCAN+rVV10": 0.0, "HSE06+rVV10": 0.0, "rev-vdW-DF2": 0.0, "RPBE": 0.0}, "highest_filled_and_lowest_empty_level_from_the_upper_vacuum_eV": {"r²SCAN+rVV10": [-5.39, -3.72], "HSE06+rVV10": [-5.61, -3.57]}, "about": "This is the lowest form that was found from starts near the plain cut. One whose atoms have hopped to other sites could be lower.", "largest_move_as_the_opening_relaxed_A": 0.24}, "free_atom_moment_muB": {"r²SCAN+rVV10": 0.0, "HSE06+rVV10": 0.0, "rev-vdW-DF2": 0.0, "RPBE": 0.0}, "energies": {"barrier_from_above_eV": {"r²SCAN+rVV10": 3.44, "HSE06+rVV10": 3.47, "rev-vdW-DF2": 3.4, "RPBE": 3.81}, "barrier_from_below_eV": {"r²SCAN+rVV10": 3.62, "HSE06+rVV10": 3.65, "rev-vdW-DF2": 3.58, "RPBE": 4.03}, "binding_energy_eV": {"r²SCAN+rVV10": 2.27, "HSE06+rVV10": 1.88, "rev-vdW-DF2": 1.97, "RPBE": 1.19}, "top_over_the_free_atom_eV": {"r²SCAN+rVV10": 1.36, "HSE06+rVV10": 1.77, "rev-vdW-DF2": 1.61, "RPBE": 2.83}, "deepest_minimum_over_the_solid_metal_eV": {"r²SCAN+rVV10": 2.17}, "top_over_the_solid_metal_eV": {"r²SCAN+rVV10": 5.79}, "deepest_minimum_over_an_adatom_on_the_perfect_sheet_eV": {"r²SCAN+rVV10": -0.01, "HSE06+rVV10": 0.01, "rev-vdW-DF2": -0.01, "RPBE": -0.03}, "top_over_an_adatom_on_the_perfect_sheet_eV": {"r²SCAN+rVV10": 3.61, "HSE06+rVV10": 3.66, "rev-vdW-DF2": 3.57, "RPBE": 4.0}}, "agreement": {"barrier_from_above": "The 4 functionals span 0.41 eV (12% of r²SCAN+rVV10's value), and agree on the sign.", "binding_energy": "The 4 functionals span 1.08 eV (48% of r²SCAN+rVV10's value), and agree on the sign.", "top_over_the_free_atom": "The 4 functionals span 1.47 eV (108% of r²SCAN+rVV10's value), and agree on the sign."}, "rates": {"about": "log₁₀ of the passages a second of an atom at the upper landing, by Arrhenius's law with an assumed, and not calculated, attempt frequency of 10¹³ per second. It leaves out getting away on the far side, and the atom's leaving by easier ways.", "at_100_C": {"r²SCAN+rVV10": -33.5, "HSE06+rVV10": -33.9, "rev-vdW-DF2": -32.9, "RPBE": -38.5, "spread_in_decades": 5.5}, "at_400_C": {"r²SCAN+rVV10": -12.8, "HSE06+rVV10": -13.0, "rev-vdW-DF2": -12.5, "RPBE": -15.5, "spread_in_decades": 3.1}}, "landing_from_above": {"height_A": 2.85, "nearest_neighbours_A": {"Se": [2.4, 2.4], "W": [2.82]}, "guest_hirshfeld_moment_muB": 0.0, "guest_bader_charge_e": 0.1, "largest_move_of_a_sheet_atom_A": 0.17, "cell_moment_muB": {"r²SCAN+rVV10": 0.0, "HSE06+rVV10": 0.0, "rev-vdW-DF2": 0.0, "RPBE": 0.0}, "highest_filled_and_lowest_empty_level_from_the_upper_vacuum_eV": {"r²SCAN+rVV10": [-5.15, -3.61], "HSE06+rVV10": [-5.47, -3.48]}}, "landing_from_below": {"height_A": -2.96, "nearest_neighbours_A": {"Se": [2.41, 2.43, 2.43], "W": [2.92]}, "guest_hirshfeld_moment_muB": 0.0, "guest_bader_charge_e": 0.06, "largest_move_of_a_sheet_atom_A": 0.18, "cell_moment_muB": {"r²SCAN+rVV10": 0.0, "HSE06+rVV10": 0.0, "rev-vdW-DF2": 0.0, "RPBE": 0.0}, "highest_filled_and_lowest_empty_level_from_the_upper_vacuum_eV": {"r²SCAN+rVV10": [-5.36, -3.72], "HSE06+rVV10": [-5.59, -3.58]}}, "top_of_the_path": {"height_A": -0.09, "nearest_neighbours_A": {"Se": [2.4, 2.43, 2.69], "W": [2.44, 2.64, 2.93, 2.93]}, "guest_hirshfeld_moment_muB": 0.01, "guest_bader_charge_e": -0.23, "sheet_bonds_opened": ["Se–W from 2.55 to 4.22 Å", "Se–W from 2.53 to 4.29 Å"], "sheet_bonds_made": ["Se–W from 4.05 to 2.67 Å", "Se–W from 4.08 to 2.67 Å"], "largest_move_of_a_sheet_atom_A": 1.48, "cell_moment_muB": {"r²SCAN+rVV10": 0.0, "HSE06+rVV10": 0.0, "rev-vdW-DF2": 0.0, "RPBE": 0.0}, "highest_filled_and_lowest_empty_level_from_the_upper_vacuum_eV": {"r²SCAN+rVV10": [-4.62, -4.37], "HSE06+rVV10": [-4.94, -4.28]}, "energy_of_bending_the_sheet_alone_eV": 5.83}, "path": {"about": "From above to below, in r²SCAN+rVV10, without the finer mesh. Energies count from the landing from above, and the images' include the smearing's entropy.", "steps": [{"minimum_eV": 0.0, "height_A": 2.85, "nearest_neighbours_A": {"Se": [2.4, 2.4], "W": [2.82]}}, {"hop": "climbed", "top_eV": 1.61, "images_height_A": [2.85, 3.3, 3.49, 3.36, 2.82, 2.18, 1.52, 1.23], "images_eV": [0.0, 0.13, 0.2, 0.14, 0.57, 1.25, 1.61, 1.58], "images_cell_moment_muB": [0, 0, 0, 0, 0, 0, 0, 0], "its_dips_relaxed": [{"minimum_eV": 0.14, "height_A": 3.37, "nearest_neighbours_A": {"Se": [2.51, 2.55, 2.56]}}]}, {"minimum_eV": 1.58, "height_A": 1.23, "nearest_neighbours_A": {"Se": [2.33, 2.34, 2.54], "W": [2.35, 2.6, 2.65]}}, {"hop": "climbed", "top_eV": 3.27, "images_height_A": [1.23, 1.25, 1.11, 0.67, 0.48], "images_eV": [1.58, 2.11, 3.27, 3.04, 2.89], "images_cell_moment_muB": [0.0, 0.0, 2.0, 0.0, 0.0]}, {"minimum_eV": 2.89, "height_A": 0.48, "nearest_neighbours_A": {"Se": [2.37, 2.38, 2.46], "W": [2.45, 2.72, 2.98, 3.04]}}, {"hop": "climbed", "top_eV": 3.35, "images_height_A": [0.48, -0.09, -0.57, -1.08, -1.29, -1.93, -2.9, -3.47, -2.96], "images_eV": [2.89, 3.35, 3.3, 2.66, 2.52, 1.54, 0.38, 0.15, -0.18], "images_cell_moment_muB": [0, 0, 0, 0, 0, 0, 0, 0, 0]}, {"minimum_eV": -0.18, "height_A": -2.96, "nearest_neighbours_A": {"Se": [2.41, 2.43, 2.43], "W": [2.92]}}], "crosses_this_far_from_the_axis_A": 2.8, "higher_paths_tops_eV": [3.53]}, "structures": {"about": "Cartesian positions in Å, from r²SCAN+rVV10, of the guest and of 24 of the sheet's atoms about its way.", "cell": [[14.846, 8.572, 0.0], [-14.846, 8.572, 0.0], [0.0, 0.0, 17.0]], "empty": ["W 3.28 -1.89 -0.03", "W 1.55 0.89 -0.09", "Se 3.20 0.01 1.63", "Se 3.30 0.01 -1.69", "W -1.55 0.89 -0.09", "O 0.00 0.00 0.94", "Se 0.00 0.00 -1.90", "Se -1.61 2.77 1.63", "Se -1.66 2.85 -1.69", "Se 1.61 2.77 1.63", "Se 1.66 2.85 -1.69", "W -1.63 -4.74 0.01", "Se 0.00 -5.70 1.68", "Se 0.00 -5.72 -1.65", "W -3.28 -1.89 -0.03", "Se -1.59 -2.78 1.63", "Se -1.64 -2.86 -1.69", "W 1.63 -4.74 0.01", "W 0.00 -1.79 -0.09", "Se 1.59 -2.78 1.63", "Se 1.64 -2.86 -1.69", "Se -4.91 -2.84 1.67", "Se -3.20 0.01 1.63", "Se -3.30 0.01 -1.69"], "landing_from_above": ["Pd 0.00 -1.61 2.83", "W 3.30 -1.89 -0.01", "W 1.56 0.92 -0.09", "Se 3.20 0.02 1.63", "Se 3.29 0.01 -1.69", "W -1.56 0.92 -0.09", "O 0.00 0.09 0.97", "Se 0.00 -0.03 -1.85", "Se -1.61 2.79 1.62", "Se -1.66 2.85 -1.71", "Se 1.61 2.79 1.62", "Se 1.66 2.85 -1.71", "W -1.64 -4.77 0.03", "Se 0.00 -5.72 1.70", "Se 0.00 -5.72 -1.64", "W -3.30 -1.89 -0.01", "Se -1.73 -2.84 1.71", "Se -1.61 -2.85 -1.62", "W 1.64 -4.77 0.03", "W 0.00 -1.78 0.02", "Se 1.73 -2.84 1.71", "Se 1.61 -2.85 -1.62", "Se -4.95 -2.84 1.67", "Se -3.20 0.02 1.63", "Se -3.29 0.01 -1.69"], "landing_from_below": ["Pd 0.00 -1.97 -3.13", "W 3.30 -1.89 -0.05", "W 1.56 0.90 -0.12", "Se 3.19 0.00 1.62", "Se 3.31 0.03 -1.71", "W -1.56 0.90 -0.12", "O 0.00 -0.03 0.86", "Se 0.00 0.16 -1.99", "Se -1.61 2.76 1.63", "Se -1.67 2.88 -1.69", "Se 1.61 2.76 1.63", "Se 1.67 2.88 -1.69", "W -1.64 -4.77 -0.01", "Se 0.00 -5.69 1.68", "Se 0.00 -5.74 -1.67", "W -3.30 -1.89 -0.05", "Se -1.56 -2.75 1.55", "Se -1.76 -2.93 -1.76", "W 1.64 -4.77 -0.01", "W 0.00 -1.79 -0.22", "Se 1.56 -2.75 1.55", "Se 1.76 -2.93 -1.76", "Se -4.91 -2.83 1.67", "Se -3.19 0.00 1.62", "Se -3.31 0.03 -1.71"], "top_of_the_path": ["Pd -0.44 -2.76 -0.14", "W 3.56 -2.11 0.01", "W 1.58 1.47 -0.16", "Se 3.09 0.01 1.54", "Se 3.21 -0.02 -1.65", "W -1.49 0.99 -0.10", "O 0.15 0.40 0.93", "Se 0.10 0.30 -1.96", "Se -1.58 2.84 1.61", "Se -1.66 2.92 -1.70", "Se 1.62 3.05 1.72", "Se 1.69 3.20 -1.87", "W -1.91 -4.95 -0.01", "Se -0.08 -5.74 1.65", "Se -0.07 -5.76 -1.62", "W -3.27 -2.04 -0.04", "Se -1.88 -3.09 1.78", "Se -1.99 -3.15 -1.92", "W 1.65 -4.81 0.02", "W 1.24 -0.99 -0.12", "Se 1.70 -2.81 1.66", "Se 1.76 -2.91 -1.70", "Se -4.98 -2.91 1.65", "Se -3.08 -0.07 1.59", "Se -3.19 -0.05 -1.66"]}, "run_times": ["relaxation with r²SCAN+rVV10 in our DFT code (3 atoms): 8 s on 8 vCPUs (AMD EPYC).", "starting structures, relaxed by the learned potential PET-MAD-S 1.6 (81 atoms): 41 s on 4 vCPUs (AMD EPYC).", "r²SCAN+rVV10 relaxations in our DFT code, with searches for lower electronic states, 21 runs (81 to 82 atoms): 166 to 3,106 s each on 16 vCPUs (AMD EPYC, Intel Xeon).", "a search for resting places and paths, by the learned potential PET-MAD-S 1.6 (82 atoms): 1,505 s on 8 vCPUs (Intel Xeon).", "r²SCAN+rVV10 climbing elastic band in our DFT code, with a search for lower electronic states at its top, 8 runs (82 atoms): 672 to 5,609 s each on 16 vCPUs (AMD EPYC, Intel Xeon).", "single points in our DFT code, with searches for lower electronic states, by r²SCAN+rVV10, rev-vdW-DF2, RPBE, 5 runs (1 to 82 atoms): 104 to 2,183 s each on 16 vCPUs (AMD EPYC, Intel Xeon 6975P-C).", "HSE06+rVV10 single point in our DFT code, started from r²SCAN+rVV10's, with searches for lower electronic states, 3 runs (82 atoms): 55 to 96 s each on one H100.", "single points in our DFT code, with searches for lower electronic states, by r²SCAN+rVV10 (81 atoms): 1,515 s on 16 vCPUs (Intel Xeon).", "HSE06+rVV10 single point in our DFT code, started from r²SCAN+rVV10's, with searches for lower electronic states, 2 runs (1 to 81 atoms): 20 to 51 s each on one H200.", "r²SCAN+rVV10 relaxation of the solid metal in our DFT code (1 atoms): 8 s on 8 vCPUs (AMD EPYC)."]}